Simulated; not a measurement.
{"formula": "MgAl2S4", "space_group": "R-3m", "property": "point defect", "of": {"defect": "Al on Mg's site"}, "method": {"name": "r²SCAN+rVV10 supercell at one k-point, searched from several starting structures in PBEsol, corrected for its size, and set against HSE06's band edges", "program": "VASP 6.6.1, with our DFT code for the band edges and the permittivity, and pydefect 0.10.1 for the correction"}, "notes": ["Charges from +1 to −1 were calculated, in a supercell of 49 atoms whose images lie 9.8 Å apart. There, at one mean-value k-point, away from Γ, VASP relaxed ten defect structures with PBEsol, and then, with r²SCAN+rVV10, the best at each charge that the defect held. A relaxation stops, often at its first step in the second functional, once it is predicted to gain under 4 meV more in the first or 8 meV in the second, and that gain is counted. One that runs out of steps may have up to 50 meV left. The size correction (after Kumagai and Oba) uses a static permittivity of 5.8 to 8.6 by axis.", "The remaining notes are on the crystal's structure and ground state.", "The gap in r²SCAN+rVV10 is typically 20 to 30% too narrow, by our tests."], "caution": "Some of these results are doubtful; see the notes after them.", "values": {"host_band_gap_eV": 2.98, "stable_charges": null, "transition_levels": [{"charges": "+1/0", "above_valence_band_eV": null, "below_conduction_band_eV": null}], "formation_energy_with_fermi_level_at_valence_band_top_eV": {"+1": -2.17, "0": null}, "formation_energy_with_fermi_level_in_mid_gap_eV": -0.68, "growth_for_these_energies": {"favours_the_defect": "most", "chemical_potentials_from_elements_at_0_K_eV": {"Al": 0.0, "Mg": -1.3}, "in_equilibrium_with": ["the phases into which the crystal would decompose, in its place", "elemental Al", "solid Al₂S₃ from the Materials Project", "solid MgS from the Materials Project"]}, "opposite_growth": {"chemical_potentials_from_elements_at_0_K_eV": {"Al": -3.15, "Mg": -3.4}, "in_equilibrium_with": ["the phases into which the crystal would decompose, in its place", "elemental S", "solid Al₂S₃ from the Materials Project", "solid MgS from the Materials Project"], "adds_to_formation_energy_eV": 1.05}}, "structure": {"cell": {"a": 3.685, "c": 36.643}, "sites": [["Mg", "3a", 0, 0, 0], ["Al", "6c", 0, 0, 0.2369], ["S", "6c", 0, 0, 0.1224], ["S", "6c", 0, 0, 0.2957]], "relaxed_in": "r²SCAN+rVV10", "starting_structure": "a calculated one from the Materials Project"}, "ground_state": {"method": "r²SCAN+rVV10", "program": "our DFT code", "energy_above_hull_meV_per_atom": 38, "magnetic_order": "none"}, "notes_on_the_results": {"notes": ["Aligned by the mean electrostatic potential, HSE06's valence-band top lies 0.43 eV below r²SCAN+rVV10's, and its conduction-band bottom 0.10 eV above r²SCAN+rVV10's, whose gap is 2.45 eV with the supercell's settings. Unless it is said below, a deep level stays put while those edges move, so its depth changes by that edge's shift.", "The level (+1/0) isn't settled: at a charge of 0, the search for a trapped electron found only one that has at most a quarter of its orbital on any one atom, and whose depth this method can't give. Such a carrier can still be a small polaron that one atom shares with its neighbours. By r²SCAN or r²SCAN+rVV10, with the self-interaction taken out, most that we examined had over two thirds of their orbital on seven atoms. Whatever that state's energy, the charges +1 and −1 cross 2.53 eV above the valence-band top and 0.45 eV below the conduction-band bottom, so the donor level is at least that deep.", "At a charge of +1, it has 6 S at 2.42 Å, where Mg had 6 S at 2.54 Å. At a charge of −1, it has 6 S at 2.38 to 2.48 Å, where Mg had 6 S at 2.54 Å.", "These energies put the crystal 10 meV per atom above its competing phases of other formulas, which is within the functional's error, so it is taken as level with them, which narrows the chemical potentials' range or fixes them.", "At a charge of −1 the extra electrons spread widely from each of the search's usual starting structures that settled in PBEsol, whose conduction band lies too low. So three distorted starting structures were relaxed again at a k-point where that band lies 0.21 eV higher. The lowest structure that kept those electrons localised was relaxed in r²SCAN+rVV10 at the usual k-point, and kept them there too.", "These further numbers aren't settled. A state at a charge of 0 isn't counted, since a carrier might trap itself more deeply. If it is counted, then by r²SCAN+rVV10's own states, at +1, 0 and −1, the metastable (+1/0) lies 0.17 eV below the conduction-band bottom. At a charge of 0 the search for a trapped electron found one that is bound by 0.48 eV, but only 17% of it lies on its leading atom. The distortion that traps the electron costs 1.25 eV, so that its light would peak at 1.25 eV.", "Whether a charge more negative than 0 is stable isn't known, since that turns on an energy that this method can't give.", "These numbers aren't settled, and are only for information. The charges that came out stable are +1 and −1. With the Fermi level at the valence-band top, the formation energy came out at 0.70 eV or less at a charge of 0 and 2.90 eV at −1. A bound isn't a run's energy, but that of the next charge with a weakly bound carrier added. Counted from the valence-band top, the runs put the level (+1/−1) at 2.53 eV.", "With the Fermi level less than 2.17 eV above the valence-band top its energy is below zero, so it would form until it had pushed the Fermi level back.", "Only the nearest neighbours are listed, so longer bonds may be left out. HSE06 often makes so wide a gap too narrow, by a few tenths of an eV or, in the widest, by over 2 eV, so levels may lie further from one edge or both than is given, and one just inside the true gap may be missed. The edges' error also passes into the formation energies of charged states, and of those with a shallow or localised carrier.", "The remaining notes are on the crystal's structure and ground state.", "The crystal lies 38 meV per atom above another structure of this formula, a measured one (COD 1536643) in space group Pnma."], "on_the_method": {"known_error": "This sort of defect wasn't checked systematically, but donors' levels deeper than 0.1 eV were 0.4 eV from measured ones on average, and anion vacancies' 0.6 eV; formation energies were 0.5 eV off for Schottky and Frenkel pairs, nearly all in halides, and a like calculation of neutral oxygen vacancies was 0.8 eV off."}}, "run_times": {"this_property": ["Our DFT code, r²SCAN single point, 2 runs (7 atoms): 4 s (100 k-points) and 5 s (256 k-points) on 4 vCPUs (AMD EPYC).", "Our DFT code, r²SCAN single point with band energies, 2 runs (7 atoms, 100 k-points): 4 s (bands at 19 k-points) and 5 s (bands at 59 k-points) on 4 vCPUs (AMD EPYC).", "Our DFT code, HSE06 single point with band energies (7 atoms, 100 k-points, bands at 2 k-points): 28 s on 16 vCPUs (AMD EPYC).", "Our DFT code, r²SCAN single point with band energies (7 atoms, 128 k-points, bands at 4 k-points): 8 s on 4 vCPUs (AMD EPYC).", "Our DFT code, r²SCAN DFPT Γ-point phonons, permittivity and Born charges with their ground state (7 atoms, 121 k-points, further k-points of its own for the field's response): 15 s on 16 vCPUs (AMD EPYC).", "pydefect, finite-size charge corrections, 17 runs: 2 to 3 s each on 4 vCPUs, summing to 38 s.", "Its runs, timed or not, include those on the perfect crystal, and any on an element, but not those behind its hull of competing phases."]}}